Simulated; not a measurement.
{"material": "amorphous SiO₂/largely crystalline HfO₂ with an oxide layer of 50% Ta and 50% Y", "family": "dipole layers between amorphous silica and largely crystalline hafnia", "design": {"dopant": "Y", "codopant": "Ta", "share": 50}, "added_cations_1e14_per_cm2": {"Ta": 3.63, "Y": 3.63}, "method": "Learned potentials made this structure. NEP89 quenched the two films, and PET-MAD relaxed them, and then, with every mass set to 25 u, melted the middle of the stack at 5000 K, held it at 3200 K for 4.5 ps, cooled it to 1400 K in 9 ps and then to 100 K, and relaxed it. r²SCAN at 500 eV (PAW, Γ point, dipole correction) then relaxed it for up to 12 steps, towards 0.12 eV/Å. Atoms tagged 0 stayed where the potentials put them, and those tagged 2 moved as one body. The undoped stacks' and crystalline oxides' values were calculated beforehand in the DFT code, with the same PAW files. A threshold shift is the vacuum step of a blank, which is the same stack with a layer of HfO₂, less this stack's.", "check_against_measurements": "This method missed its check: for six elements, differences between mean shifts were 0.32 V off, where 0.25 was allowed and predicting no change gives 0.44. That supports a large change's direction, and not its size. The other quantities are unchecked. Measured with Y alone, in other stacks: −0.14 V for 0.1 nm of its oxide, and −0.22 V for 0.7 nm (Zheng et al., IEEE Transactions on Electron Devices, 2022).", "limits": "There is no silicon channel, gate metal or fixed charge, and the layer was put at the interface by hand. The potentials have no explicit long-range electrostatics. PET-MAD's energies favour large dipoles more than r²SCAN's do, so it probably exaggerates differences between layers. The slab's free faces can set its gap. The melt's height is fixed by an assumed volume for each oxide, which the added thickness mostly repeats.", "note": "This is one small glass. Its step scatters from glass to glass by 0.6 to 1.2 V, depending on the layer, so only the mean of many is a prediction. A state's shares are as the DFT code divides it among the atoms, and another division would give other shares.", "zero_of_the_shifts": "The blank only adds HfO₂ to HfO₂, which should shift nothing, yet its vacuum step lies 0.26 ± 0.05 V from that of the stack with no layer, for an unknown cause. So the zero of these shifts is unsure by about that much, and those from the blank were mostly more negative than the measured ones. This layer's mean shift is negative from the blank and positive from the stack with no layer, so the calculation doesn't show which way it moves a threshold.", "threshold_shift_of_all_cells_V": {"mean": -0.255, "standard_error": 0.076, "cells": 125, "mean_from_the_stack_with_no_layer": 0.014}, "r2SCAN": {"vacuum_step_hafnia_less_silica_eV": -1.521, "slab_gap_eV": 3.832, "highest_filled_state_shares": {"Si": 0.03, "O": 0.96, "Hf": 0.0, "Y": 0.01, "Ta": 0.0}, "lowest_empty_state_shares": {"Si": 0.0, "O": 0.36, "Hf": 0.18, "Y": 0.01, "Ta": 0.44}, "threshold_shift_V": 0.102, "largest_force_left_eV_per_angstrom": 0.117, "dopants": {"Ta": {"effective_coordination_number": 4.81, "oxygen_bond_angstrom": 1.923, "share_of_its_oxygens_on_Si": 0.17, "share_of_its_oxygens_on_Hf": 0.72}, "Y": {"effective_coordination_number": 4.84, "oxygen_bond_angstrom": 2.24, "share_of_its_oxygens_on_Si": 0.45, "share_of_its_oxygens_on_Hf": 0.5}}, "Si_O_Si_bridges": 42, "oxygens_on_one_Si": 12, "O_O_bonds": 0}, "structure_from_the_learned_potentials": {"cell_angstrom": [10.5, 10.5, 30.0], "elements": "Si O O Si Si Si Si O O Si Si O Si O O O O O O Si O O Si O O O O Si O Si O Si O O O O O O Si O O O Si O Si O Si Si O Si O Si Si O O Si O O O O O O O Si O Si O O O O O O O O O Hf Hf Hf O O O Hf O Hf O Hf O Hf Hf Hf O O O Hf O O Hf Hf O O Hf Hf O O O Hf O O Hf O O Hf O O O O O Hf Hf O O Hf O O Hf O O Hf Hf O O O O O O O O O O O Hf O O O O O Y O Ta O Ta O Y O Ta O O O O Y O O O O Ta O Y O", "tags": "000110000011010101110110011001011111011101001111100011011110010010101010121212222212222122112112112121211122111211212122112212222111211211211122111111111111111111111111", "positions_angstrom": [[0.76, 0.581, 6.16], [4.452, 4.374, 8.325], [8.65, 3.185, 7.049], [4.801, 3.371, 13.897], [9.764, 4.725, 10.802], [4.683, 7.5, 6.859], [5.706, 1.906, 6.252], [0.191, 9.733, 6.866], [2.17, 0.05, 5.507], [8.631, 1.666, 6.459], [6.087, 7.042, 10.774], [4.502, 7.146, 10.52], [9.533, 9.768, 8.009], [8.968, 2.531, 13.586], [4.379, 6.017, 6.246], [0.147, 3.676, 11.674], [1.183, 1.844, 7.085], [6.917, 1.337, 16.771], [8.345, 4.594, 11.6], [4.615, 2.753, 11.042], [5.341, 3.475, 5.987], [4.142, 1.626, 9.992], [6.809, 4.375, 11.975], [3.704, 10.429, 7.762], [3.813, 7.754, 8.215], [4.204, 9.751, 11.898], [10.423, 6.196, 10.821], [9.352, 4.511, 7.652], [2.787, 3.875, 6.349], [9.488, 5.872, 14.868], [4.206, 8.718, 5.868], [10.31, 3.315, 13.24], [10.248, 9.952, 9.47], [0.066, 7.17, 14.855], [8.837, 0.053, 11.637], [6.298, 0.375, 12.44], [7.197, 1.58, 5.709], [5.657, 10.148, 9.683], [3.178, 4.396, 9.355], [6.174, 5.846, 11.83], [8.646, 0.603, 7.702], [3.663, 4.037, 10.836], [1.56, 3.396, 7.296], [2.054, 3.38, 8.841], [3.196, 7.263, 9.599], [10.473, 4.793, 14.029], [0.958, 7.347, 11.347], [1.166, 0.776, 13.386], [1.946, 8.055, 10.219], [7.62, 7.162, 8.008], [9.89, 1.242, 5.466], [4.726, 0.668, 8.792], [5.71, 9.824, 11.295], [2.55, 0.279, 14.007], [8.622, 8.436, 8.005], [10.229, 10.027, 11.104], [7.044, 6.784, 9.486], [0.908, 0.471, 11.816], [5.004, 2.003, 20.785], [9.582, 4.357, 9.248], [0.354, 4.46, 7.017], [10.493, 8.565, 11.775], [4.675, 0.869, 5.532], [4.265, 4.461, 6.701], [6.155, 3.259, 10.951], [3.661, 10.243, 6.137], [2.5, 5.83, 9.338], [8.454, 5.859, 7.423], [1.884, 6.765, 12.51], [5.608, 1.663, 7.869], [4.312, 2.339, 12.614], [6.298, 7.531, 7.121], [1.463, 7.647, 20.12], [6.579, 1.552, 24.532], [3.85, 2.776, 18.408], [5.141, 1.551, 23.006], [2.286, 1.468, 17.926], [10.397, 5.046, 23.002], [6.253, 10.3, 22.719], [9.024, 5.045, 24.47], [3.728, 6.806, 22.526], [10.391, 1.55, 23.003], [7.386, 9.6, 19.361], [5.139, 8.552, 23.011], [3.726, 10.304, 22.523], [7.726, 10.299, 24.104], [8.986, 3.291, 22.518], [3.388, 7.067, 20.014], [7.729, 6.799, 24.104], [7.73, 3.296, 24.102], [5.319, 4.111, 16.38], [9.998, 8.832, 20.782], [3.768, 8.556, 24.483], [10.009, 6.838, 20.411], [3.052, 8.257, 18.299], [8.979, 6.801, 22.519], [1.051, 9.239, 18.815], [3.852, 9.148, 16.595], [1.327, 8.551, 24.531], [4.557, 6.948, 15.763], [2.476, 6.801, 24.108], [9.61, 3.188, 20.378], [6.262, 3.299, 22.71], [7.836, 1.878, 20.451], [7.921, 4.5, 20.126], [1.13, 4.385, 18.165], [1.013, 3.298, 22.711], [6.585, 5.047, 24.531], [8.839, 0.014, 20.435], [6.336, 3.178, 18.468], [10.198, 8.636, 17.114], [2.478, 3.298, 24.105], [9.417, 5.232, 16.34], [8.084, 6.364, 14.334], [1.006, 6.8, 22.718], [7.044, 6.534, 17.269], [1.004, 10.302, 22.717], [3.386, 3.383, 20.388], [2.474, 10.302, 24.107], [9.02, 8.551, 24.474], [4.827, 6.326, 18.636], [6.387, 7.846, 19.011], [3.769, 1.551, 24.48], [3.735, 3.297, 22.522], [4.456, 0.288, 13.567], [6.254, 6.802, 22.72], [1.333, 5.048, 24.531], [10.39, 8.551, 23.003], [5.146, 5.048, 23.007], [3.715, 4.486, 14.182], [5.091, 4.645, 20.797], [10.395, 6.109, 18.562], [8.976, 10.301, 22.517], [10.482, 4.952, 20.953], [4.092, 0.694, 17.054], [6.58, 8.55, 24.534], [1.356, 2.862, 16.929], [1.536, 2.913, 19.572], [1.327, 1.554, 24.532], [1.739, 10.122, 16.874], [8.507, 5.402, 18.113], [8.197, 6.992, 19.522], [3.773, 5.05, 24.476], [9.02, 1.546, 24.476], [0.071, 10.37, 14.322], [9.681, 3.631, 18.447], [2.171, 6.001, 14.384], [2.348, 8.178, 15.381], [6.455, 3.243, 20.292], [6.537, 8.436, 11.474], [4.364, 5.593, 16.969], [2.042, 0.228, 19.458], [8.241, 0.513, 13.556], [2.67, 5.162, 19.673], [5.347, 2.226, 16.983], [1.052, 2.357, 13.699], [4.994, 9.43, 14.874], [2.516, 5.369, 16.841], [9.835, 0.074, 18.694], [6.702, 7.727, 15.306], [6.287, 3.878, 13.446], [4.971, 2.086, 14.941], [10.288, 1.432, 20.967], [8.048, 9.45, 15.246], [0.622, 8.916, 15.538], [5.076, 8.09, 20.558], [8.126, 10.12, 17.298], [5.815, 8.868, 17.344]]}, "structure_after_r2SCAN": {"cell_angstrom": [10.5, 10.5, 30.0], "elements": "Si O O Si Si Si Si O O Si Si O Si O O O O O O Si O O Si O O O O Si O Si O Si O O O O O O Si O O O Si O Si O Si Si O Si O Si Si O O Si O O O O O O O Si O Si O O O O O O O O O Hf Hf Hf O O O Hf O Hf O Hf O Hf Hf Hf O O O Hf O O Hf Hf O O Hf Hf O O O Hf O O Hf O O Hf O O O O O Hf Hf O O Hf O O Hf O O Hf Hf O O O O O O O O O O O Hf O O O O O Y O Ta O Ta O Y O Ta O O O O Y O O O O Ta O Y O", "tags": "000110000011010101110110011001011111011101001111100011011110010010101010121212222212222122112112112121211122111211212122112212222111211211211122111111111111111111111111", "positions_angstrom": [[0.76, 0.581, 6.16], [4.452, 4.374, 8.325], [8.65, 3.185, 7.049], [4.856, 3.291, 13.872], [9.785, 4.687, 10.796], [4.683, 7.5, 6.859], [5.706, 1.906, 6.252], [0.191, 9.733, 6.866], [2.17, 0.05, 5.507], [8.631, 1.666, 6.459], [6.09, 7.022, 10.766], [4.505, 7.124, 10.517], [9.533, 9.768, 8.009], [9.04, 2.469, 13.564], [4.379, 6.017, 6.246], [0.153, 3.568, 11.588], [1.183, 1.844, 7.085], [6.992, 1.141, 16.589], [8.368, 4.579, 11.597], [4.615, 2.758, 11.018], [5.341, 3.475, 5.987], [4.14, 1.618, 9.987], [6.83, 4.359, 11.952], [3.704, 10.429, 7.762], [3.813, 7.754, 8.215], [4.222, 9.727, 11.812], [10.477, 6.138, 10.846], [9.352, 4.511, 7.652], [2.787, 3.875, 6.349], [9.558, 5.784, 14.717], [4.206, 8.718, 5.868], [10.378, 3.23, 13.166], [10.246, 9.931, 9.462], [0.127, 7.077, 14.749], [8.862, 0.027, 11.644], [6.309, 0.362, 12.389], [7.197, 1.58, 5.709], [5.69, 10.146, 9.64], [3.175, 4.4, 9.348], [6.182, 5.831, 11.834], [8.646, 0.603, 7.702], [3.662, 4.042, 10.829], [1.56, 3.396, 7.296], [2.054, 3.38, 8.841], [3.198, 7.261, 9.595], [10.572, 4.727, 13.897], [0.985, 7.323, 11.335], [1.191, 0.694, 13.336], [1.943, 8.058, 10.197], [7.62, 7.162, 8.008], [9.89, 1.242, 5.466], [4.726, 0.668, 8.792], [5.738, 9.81, 11.245], [2.564, 0.158, 13.954], [8.622, 8.436, 8.005], [10.238, 9.98, 11.09], [7.047, 6.767, 9.481], [0.947, 0.395, 11.765], [5.135, 1.791, 20.627], [9.582, 4.357, 9.248], [0.354, 4.46, 7.017], [10.478, 8.51, 11.756], [4.675, 0.869, 5.532], [4.265, 4.461, 6.701], [6.151, 3.27, 10.916], [3.661, 10.243, 6.137], [2.498, 5.832, 9.328], [8.454, 5.859, 7.423], [1.97, 6.767, 12.461], [5.608, 1.663, 7.869], [4.315, 2.319, 12.579], [6.298, 7.531, 7.121], [1.562, 7.428, 19.957], [6.71, 1.33, 24.366], [3.984, 2.582, 18.3], [5.272, 1.329, 22.841], [2.375, 1.301, 17.792], [10.528, 4.824, 22.836], [6.384, 10.078, 22.554], [9.155, 4.823, 24.305], [3.858, 6.584, 22.361], [10.522, 1.328, 22.838], [7.5, 9.378, 19.214], [5.27, 8.33, 22.846], [3.856, 10.082, 22.358], [7.858, 10.077, 23.938], [9.117, 3.069, 22.353], [3.491, 6.88, 19.859], [7.86, 6.576, 23.939], [7.861, 3.074, 23.936], [5.454, 3.928, 16.256], [10.11, 8.629, 20.577], [3.899, 8.334, 24.318], [10.098, 6.622, 20.222], [3.159, 8.121, 18.18], [9.11, 6.579, 22.354], [1.143, 9.079, 18.715], [3.945, 8.987, 16.477], [1.458, 8.329, 24.366], [4.621, 6.841, 15.598], [2.608, 6.579, 23.943], [9.718, 2.979, 20.205], [6.393, 3.077, 22.545], [7.945, 1.666, 20.295], [8.037, 4.291, 20.007], [1.253, 4.233, 18.039], [1.144, 3.076, 22.546], [6.716, 4.825, 24.366], [8.939, -0.185, 20.284], [6.493, 2.994, 18.308], [10.269, 8.503, 16.994], [2.609, 3.076, 23.94], [9.452, 5.095, 16.161], [8.164, 6.27, 14.155], [1.137, 6.578, 22.552], [7.061, 6.31, 17.093], [1.135, 10.08, 22.552], [3.487, 3.176, 20.248], [2.605, 10.08, 23.942], [9.151, 8.329, 24.309], [4.89, 6.151, 18.467], [6.477, 7.65, 18.847], [3.9, 1.329, 24.315], [3.866, 3.075, 22.357], [4.467, 0.217, 13.506], [6.385, 6.58, 22.555], [1.464, 4.826, 24.366], [10.522, 8.329, 22.838], [5.276, 4.826, 22.842], [3.802, 4.419, 14.232], [5.205, 4.435, 20.637], [10.47, 5.917, 18.383], [9.107, 10.079, 22.352], [10.598, 4.74, 20.782], [4.181, 0.526, 16.938], [6.711, 8.328, 24.369], [1.514, 2.736, 16.786], [1.642, 2.718, 19.408], [1.458, 1.332, 24.367], [1.799, 9.994, 16.762], [8.565, 5.189, 17.93], [8.271, 6.766, 19.337], [3.904, 4.828, 24.311], [9.15, 1.323, 24.311], [0.084, 10.316, 14.266], [9.785, 3.458, 18.278], [2.234, 5.943, 14.312], [2.405, 8.052, 15.298], [6.571, 3.041, 20.14], [6.551, 8.417, 11.456], [4.494, 5.444, 16.773], [2.155, 0.049, 19.339], [8.239, 0.474, 13.55], [2.774, 4.964, 19.562], [5.445, 2.06, 16.865], [1.126, 2.283, 13.622], [5.048, 9.322, 14.74], [2.634, 5.254, 16.755], [9.924, -0.062, 18.556], [6.762, 7.602, 15.126], [6.332, 3.817, 13.417], [5.009, 1.957, 14.851], [10.402, 1.223, 20.814], [8.119, 9.298, 15.12], [0.689, 8.827, 15.43], [5.192, 7.891, 20.416], [8.217, 9.951, 17.167], [5.922, 8.695, 17.186]]}, "run_times": ["melt and quench of 2 cells with the learned potential PET-MAD, 64 runs (168 atoms): 2,266 to 6,217 s each on 4 vCPUs (AMD EPYC, Intel Xeon).", "r²SCAN relaxation, 128 runs (168 atoms): 132 to 744 s each on 16 vCPUs (AMD EPYC, Intel Xeon).", "HSE06 single point, 4 runs (168 atoms): 416 to 631 s each on 16 vCPUs (AMD EPYC)."]}